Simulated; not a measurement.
{"formula": "TaFeRhGa", "space_group": "F-43m", "property": "relaxed structure and formation energy", "method": {"name": "r²SCAN", "program": "dft", "known_error": "On magnetic metals in our tests, it missed measured formation enthalpies by 0.08 eV per atom and volumes by 2% on average. Its competing phases and elements may have used any of our builds. Put on one zero, their energies agreed within 0.13 meV per atom in nine of ten, but about one magnetic run in fifty ended in another state."}, "notes": ["A learned potential took the relaxation's first steps, and DFT finished it. No distortion of lower symmetry was looked for, except any that an order of spins or orbitals brings, so the crystal may be unstable against one.", "The values with spin–orbit coupling rest on a further run, with no atom moved and the spins started along c. All the others leave it out.", "The hull is built from a list of measured and predicted phases of these elements, in the same method. Most of those were relaxed by a learned potential and then loosely by DFT, which in a few left the potential's cell as it was.", "In our tests the cohesive energies of 22 transition metals missed by 0.4 eV per atom on average, and a compound carries its elements' errors in proportion.", "The states at the Fermi level are averaged over about 0.1 eV.", "Our list of phases has no other structure of this formula, so none was compared.", "r²SCAN puts the magnetic metals Cr, Fe and Co too low in energy beside many of their compounds, so one that has been made can seem unstable, most of all where that element is among its competing phases. In our tests, the formation energies of CoSb, Co₂P, Zr₂Co, HfCo₂, FeGe, FeSi and Cr₃Si lay about 0.1 to 0.2 eV per atom above measured ones, but those of Pt's alloys with Cr or Fe (CrPt₃, FePt, FePt₃ and Fe₃Pt) lay about as far below.", "r²SCAN can give a metal moments that are too large, or that the real one lacks, and can choose the wrong order."], "caution": "Some of these results are doubtful; see the notes after them.", "structure": {"cell": {"a": 6.087}, "sites": [["Ta", "4a", 0, 0, 0], ["Fe", "4c", 0.25, 0.25, 0.25], ["Rh", "4d", 0.75, 0.75, 0.75], ["Ga", "4b", 0.5, 0.5, 0.5]], "relaxed_in": "r²SCAN", "before_relaxation": {"source": "a calculated one from the Open Quantum Materials Database", "space_group": "F-43m", "cell": {"a": 6.109}, "sites": [["Ta", "4a", 0, 0, 0], ["Fe", "4c", 0.25, 0.25, 0.25], ["Rh", "4d", 0.75, 0.75, 0.75], ["Ga", "4b", 0.5, 0.5, 0.5]]}}, "values": {"formation_energy_eV_per_atom": -0.428, "energy_above_hull_meV_per_atom": 37, "cohesive_energy_eV_per_atom": 5.65, "band_gap_eV": 0.0, "states_at_fermi_level_per_eV_per_atom": 0.3, "unenhanced_sommerfeld_coefficient_mJ_per_K2_per_mol_of_atoms": 0.72, "density_g_per_cm3": 12.06, "volume_Å3_per_atom": 14.1, "magnetic_order": "antiferromagnetic", "kind_of_order_is_decided_in_this_method": true, "net_moment_μB_per_formula_unit": 0.0, "formation_energy_with_spin_orbit_eV_per_atom": -0.43, "band_gap_with_spin_orbit_eV": 0.0, "states_at_fermi_level_with_spin_orbit_per_eV_per_atom": 0.31, "dimensions_of_bonding": 3, "is_polar": false, "nearest_neighbours_Å": {"Fe–Ga": 2.64, "Ta–Fe": 2.64, "Ta–Rh": 2.64}, "neighbours": {"Ta": "4 Fe at 2.64 Å, 4 Rh at 2.64 Å and 6 Ga at 3.04 Å", "Fe": "4 Ta at 2.64 Å, 4 Ga at 2.64 Å and 6 Rh at 3.04 Å", "Rh": "4 Ta at 2.64 Å, 4 Ga at 2.64 Å and 6 Fe at 3.04 Å", "Ga": "4 Fe at 2.64 Å, 4 Rh at 2.64 Å and 6 Ta at 3.04 Å"}, "lowest_mixture_of_other_formulas": [{"formula": "Ta2Fe3Ga", "space_group": "P6_3/mmc", "share_of_atoms": 0.5, "formation_energy_eV_per_atom": -0.21, "structure_is_from": "Alexandria"}, {"formula": "Rh2TaGa", "space_group": "I4/mmm", "share_of_atoms": 0.333, "formation_energy_eV_per_atom": -0.717, "structure_is_from": "OQMD"}, {"formula": "RhGa", "space_group": "Pm-3m", "share_of_atoms": 0.167, "formation_energy_eV_per_atom": -0.727, "structure_is_from": "the Materials Project"}], "energy_above_that_mixture_meV_per_atom": 37}, "notes_on_the_results": {"notes": ["The formation energy is relative to bcc Ta, ferromagnetic bcc Fe, fcc Rh and α-Ga.", "In its magnetic order, a distortion strains the crystal by up to 0.4%, which is averaged out in the structure that is given."]}, "run_times": {"relaxation_and_ground_state": ["The learned potential PET-OMat, first guess at the structure, which DFT may not use (4 atoms): 12 s on 4 vCPUs (AMD EPYC).", "r²SCAN single point, 11 runs: from 5 s (4 atoms, 9×9×9 k-mesh, light settings) to 39 s (8 atoms, 768 k-points, spin-polarised) on 4 vCPUs (AMD EPYC), summing to 2.8 min.", "r²SCAN single point (16 atoms, 256 k-points, spin-polarised, light settings): 14 s on 16 vCPUs (AMD EPYC).", "r²SCAN relaxation, 3 runs (4 atoms, 9×9×9 k-mesh, spin-polarised): from 10 s (5 steps) to 17 s (6 steps) on 4 vCPUs (AMD EPYC), summing to 38 s.", "r²SCAN relaxation, 5 runs (spin-polarised): from 10 s (4 atoms, 16×16×16 k-mesh, 2 steps) to 27 s (16 atoms, 200 k-points, 5 steps) on 16 vCPUs (AMD EPYC), summing to 72 s.", "r²SCAN single point, 2 runs (4 atoms, spin-polarised, light settings): 13 s (9×9×9 k-mesh) and 13 s (864 k-points) on 4 vCPUs (AMD EPYC).", "r²SCAN single point with band energies (8 atoms, 768 k-points, bands at 193 k-points, spin-polarised): 25 s on 16 vCPUs (AMD EPYC).", "r²SCAN single point with density of states (8 atoms, 245 k-points, 1,960-point k-mesh for the density of states, spin-polarised): 26 s on 16 vCPUs (AMD EPYC).", "r²SCAN+SOC single point with density of states (8 atoms, 245 k-points, 1,960-point k-mesh for the density of states): 33 s on 16 vCPUs (AMD EPYC).", "Together these used 62 vCPU-minutes."]}}